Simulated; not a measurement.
{"film": "amorphous In–Ga oxide (In:Ga = 2:1)", "defect": "an oxygen vacancy", "method": "Plane-wave PAW DFT in VASP 6.6.1, with the potentials In_d, Ga_d_GW, Zn, O and H, at 450 eV, in a periodic amorphous cell of about 72 metal atoms, made self-consistent at the one k-point (¼, ¼, ¼). Each run begins with a rough one in PBEsol, which in a charged cell gives a BRMIX warning, as it starts from neutral atoms. Every run is a single point at a structure that r²SCAN relaxed in our DFT code, in a cell that a learned potential had quenched. A defect's structure is a minimum from a search about one site. It needn't be the lowest there, nor its charge the stable one. The cell has one defect for about 100 O, and a uniform background cancels any charge. Its O are matched to the perfect film's by the least movement, which also names any vacant site, and a distance from the defect is from the nearest of that site and its H. r²SCAN and LAK are meta-GGAs, and HSE06 is a screened hybrid. A quadrupole coupling, as NMR sees it, is C_Q = eQV_zz/h, where V_zz is the largest principal value in size of the electric field gradient at the nucleus, with the atoms at rest and no spin. η is that tensor's asymmetry, from 0 to 1, and near 1 the sign of C_Q means little. Q is 2.85783 for ²H, −25.58 for ¹⁷O, 772 for ¹¹⁵In, 107 for ⁷¹Ga and 122 for ⁶⁷Zn, in mb (Pyykkö, Mol. Phys. 116, 1328, 2018), the last good to 8%. The cores are frozen, so their polarisation is left out. The atoms described are any H, any hydroxyl's O, the nearest metal to any H on metal and, where electrons are trapped, the nearby metal or pair of metals whose spheres gain most s electrons in r²SCAN. Beside an H, those must also match the metals that hold the electrons in our DFT code. If that leaves no O or no metal, the most changed one is added, which is that within 4 Å whose 1s level the defect moves most, up or down. In, Ga and Zn count as bonded to O within 2.65, 2.35 and 2.5 Å, and to H within 2.45, 2.2 and 2.25, and H to O within 1.3.", "film's_making": "The film is modelled by 8 cubic, periodic and stoichiometric cells of 180 atoms, with no surface and no hydrogen of their own. A learned potential cooled each from a melt, at 10 K/ps from 1,900 to 700 K, at no pressure. r²SCAN relaxed the cells to zero pressure, though a cube keeps a shear stress of about 1 GPa, and aged them: it put a vacancy (neutral, and +2) or a proton at each O, or a hydride beside each metal atom, relaxed, undid that and relaxed again, and kept any form that was over 0.04 eV lower with no O–O or metal–metal bond. A wider search can still find lower ones. A sputtered or ALD film isn't made so, and its structure may differ.", "known_errors": "Against PySCF's r²SCAN with all electrons in 11 small molecules, the gradients at In, Ga and Zn were on average 10 to 12% too small with the usual potentials, and 2 to 4% with semicore ones, which free the next s and p shells. With either they were about 4% too small at O, and 3% too large at H. In four cells of amorphous InGaZnO₄, semicore potentials raised In's by 10%, Ga's by 9% and Zn's by 4%. No value here is corrected for that. In five defects' cells with the usual potentials, a cutoff of 600 eV or four k-points moved an element's in r²SCAN by under 1% on average. No larger cell was tried, and no second code has repeated a film.", "lab_check": "Against seven measured couplings of Zn, Ga and O in crystalline oxides and hydroxides, r²SCAN's median miss was 20%, which misses our bar of 15%, LAK's 20% and HSE06's 18%. r²SCAN's were 20 to 26% too small at three Ga, 43% at the one Zn, and up to 17% too large at three O. With semicore potentials, which we tried afterwards, its median miss was 18%. We found none at In or H, or in a film.", "series": "Quadrupole couplings: oxygen vacancies in amorphous In–Ga oxide (In:Ga = 2:1)", "cell": {"name": "cell 5, site 123", "atoms_with_no_defect": "In48 Ga24 O108", "side_Å": 13.2, "film's_density_g/cm³": 6.44}, "charge": "0", "metals_about_the_vacant_site_in_the_perfect_film": "In4", "atoms_within_4_Å_of_the_defect_or_described_below,_by_their_numbers_in_this_cell,_xyz_in_Å": "the vacant site: 0.00 0.00 0.00; In 11: 0.84 -0.95 -1.33; In 8: -1.16 1.36 -0.64; In 44: -1.27 -0.94 1.82; In 16: 1.94 0.92 1.22; O 144: -0.11 -2.52 -0.11; O 136: 0.14 2.34 1.03; O 174: 2.51 -0.63 -0.03; O 83: 0.32 0.31 2.62; O 105: -2.46 0.53 0.89; O 154: 2.10 0.33 -2.68; O 170: -0.45 2.74 -2.04; Ga 55: -0.58 2.05 2.77; O 117: -2.85 0.63 -1.96; O 140: -2.73 -2.20 0.68; Ga 63: -1.74 -3.29 -0.70; O 178: 3.14 2.21 0.01; O 82: -0.67 -0.15 -3.82; O 94: -2.64 -2.10 -1.93; In 4: -3.82 -0.72 -0.30; Ga 54: -2.25 -0.76 -3.17; O 177: -0.89 -2.75 2.74; O 151: -2.30 3.25 -0.19", "about_this_form": ["In r²SCAN this form's highest filled level lies 0.3 to 0.7 eV under the conduction edge. ", "The perfect film here is a lower form of the cell, to which the search for this defect led."], "nuclei": [{"nucleus": "¹⁷O of atom 83", "is": "the most changed O within 4 Å", "neighbours_(and_how_many_O_each_metal_has)": "Ga at 1.97 Å (4 O), In at 2.17 Å (5 O), In at 2.22 Å (6 O), In at 2.24 Å (5 O)", "from_the_defect_Å": 2.65, "in_the_perfect_film": "Ga at 1.94 Å (4 O), In at 2.17 Å (5 O), In at 2.18 Å (6 O), In at 2.24 Å (6 O)", "moved_from_there_Å": 0.24, "in_the_perfect_film_in_r²SCAN": {"C_Q_MHz": -2.38, "η": 0.63}, "C_Q_MHz": {"r²SCAN": 1.68, "LAK": 1.69, "HSE06": 1.68}, "η": {"r²SCAN": 0.45, "LAK": 0.51, "HSE06": 0.44}}, {"nucleus": "¹¹⁵In of atom 11", "is": "a metal with a share of the trapped electrons", "neighbours": "O at 2.14, 2.20, 2.20 and 2.25 Å; nearest metal In at 3.13 Å", "from_the_defect_Å": 1.84, "in_the_perfect_film": "O at 2.11, 2.11, 2.11, 2.14 and 2.17 Å; nearest metal Ga at 3.26 Å", "moved_from_there_Å": 0.4, "s_electrons_gained_in_r²SCAN": 0.1, "in_the_perfect_film_in_r²SCAN": {"C_Q_MHz": 280, "η": 0.14}, "C_Q_MHz": {"r²SCAN": 162, "LAK": 171, "HSE06": 174}, "η": {"r²SCAN": 0.73, "LAK": 0.83, "HSE06": 0.77}}, {"nucleus": "¹¹⁵In of atom 8", "is": "a metal with a share of the trapped electrons", "neighbours": "O at 2.10, 2.18, 2.26, 2.26 and 2.33 Å; nearest metal In at 3.13 Å", "from_the_defect_Å": 1.9, "in_the_perfect_film": "O at 2.07, 2.13, 2.13, 2.14, 2.24 and 2.31 Å; nearest metal In at 3.23 Å", "moved_from_there_Å": 0.33, "s_electrons_gained_in_r²SCAN": 0.07, "in_the_perfect_film_in_r²SCAN": {"C_Q_MHz": 213, "η": 0.9}, "C_Q_MHz": {"r²SCAN": 182, "LAK": 192, "HSE06": 195}, "η": {"r²SCAN": 0.91, "LAK": 0.73, "HSE06": 0.87}}], "other_atoms_within_4_Å": {"columns": "the atom (and its neighbours), its distance from the defect in Å, C_Q in MHz in the perfect film in r²SCAN, the same here in r²SCAN, LAK and HSE06, and η here in r²SCAN", "rows": ["In 44 (5 O, was 6 O) 2.41 -153 -264 -262 -277 0.99", "In 16 (6 O) 2.47 218 258 255 269 0.32", "O 144 (In2Ga) 2.53 5.45 3.71 3.45 3.86 0.13", "O 136 (In3Ga) 2.56 2.42 2.47 2.37 2.58 0.15", "O 174 (In2Ga) 2.59 5.25 6.07 5.66 6.30 0.74", "O 105 (In3Ga) 2.67 -1.87 2.21 2.08 2.19 0.81", "O 154 (In4) 3.43 3.10 3.04 2.91 3.14 0.37", "O 170 (In3) 3.45 3.77 3.45 3.09 3.66 0.64", "Ga 55 (4 O) 3.49 21.0 23.3 23.5 24.1 0.17", "O 117 (In2Ga2) 3.51 3.01 2.93 -2.85 -2.97 1.00", "O 140 (In3Ga) 3.57 -1.11 1.82 1.72 1.89 0.85", "Ga 63 (5 O) 3.79 13.5 15.8 15.8 16.1 0.25", "O 178 (In2Ga) 3.84 4.46 4.63 4.21 4.92 0.54", "O 82 (In2Ga) 3.88 4.02 4.12 3.81 4.42 0.90", "O 94 (In2Ga2) 3.88 4.21 -3.61 -3.44 -3.71 0.81", "In 4 (7 O) 3.90 -258 -243 -243 -254 0.72", "Ga 54 (4 O) 3.96 -24.1 -24.3 -24.4 -25.3 0.58", "O 177 (In4) 3.98 2.55 2.37 2.18 2.48 0.82", "O 151 (In3Ga) 3.99 -3.60 -2.98 -2.79 -3.10 0.32"]}, "run_times": ["r²SCAN ground state, with core levels and field gradients, in VASP, 2 runs (179 to 180 atoms): 489 to 559 s each on 16 vCPUs (AMD EPYC, Intel Xeon).", "LAK ground state, with core levels and field gradients, in VASP (179 atoms): 1,110 s on 16 vCPUs (AMD EPYC).", "HSE06 ground state, with core levels and field gradients, in VASP (179 atoms): 2,741 s on 16 vCPUs (AMD EPYC)."]}